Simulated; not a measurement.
{"formula": "Ca5As4P4", "space_group": "C2/m", "property": "surface energy and band edges", "of": {"face": "(1 1 0)", "termination": "half a plane of Ca, with As at 0.64 Å beneath it as cut"}, "method": {"name": "r²SCAN on a slab, with HSE06 for the band edges that are marked so", "program": "dft", "known_error": "In our tests on ten faces, ionisation energies were on average 0.4 eV off in HSE06 and 0.8 in r²SCAN, and up to 1.1 and 1.7 too low (MgO), and seven faces' affinities 0.3 and 0.4 eV off on average, and up to 0.9 and 1.2; the surface energy is untested."}, "notes": ["The band edges are the crystal's own, and leave out the face's states in the gap.", "The cut leaves half of one plane on each side, and a face that ends in a whole plane can have very different values.", "The cut breaks 11.3 Ca–As (2.95 to 3.09 Å) and 5.7 Ca–P (2.97 to 3.20 Å) bonds per nm², for the two new faces together.", "The slab is bare and stoichiometric. A learned potential (PET-OMat) chose its cut and starting positions, from which r²SCAN relaxed it, with its middle held. A reconstruction may have been missed.", "The remaining notes are on the crystal's structure and ground state.", "The gap in r²SCAN is typically 20 to 30% too narrow, by our tests."], "values": {"surface_energy_J_per_m2": 0.86, "ionisation_energy_eV": 3.55, "electron_affinity_eV": 2.27, "ionisation_energy_hse06_eV": 3.8, "electron_affinity_hse06_eV": 2.13, "gap_at_face_eV": 0.97, "filled_surface_states_above_valence_top_eV": 0.31, "tensile_surface_stress_averaged_over_directions_N_per_m": 0.1, "outer_atoms_move_out_from_slab_middle_A": {"Ca": -0.32}}, "structure": {"cell": {"a": 7.038, "b": 12.196, "c": 7.623, "beta": 108.37}, "sites": [["Ca", "2a", 0, 0, 0], ["Ca", "4g", 0, 0.3297, 0], ["Ca", "4h", 0, 0.1619, 0.5], ["As", "8j", 0.2349, 0.3439, 0.7406], ["P", "4i", 0.279, 0, 0.7402], ["P", "4i", 0.454, 0, 0.3394]], "relaxed_in": "r²SCAN", "starting_structure": "a calculated one, made by putting other elements into a structure from the Materials Project or the Crystallography Open Database and relaxing it with the learned potential PET-OMat", "slab": {"atoms": 78, "thickness_A": 17.6, "surface_cell": {"a": 7.62, "b": 14.08, "gamma": 80.9}}}, "ground_state": {"method": "r²SCAN", "program": "dft", "energy_above_hull_meV_per_atom": 0, "magnetic_order": "none"}, "notes_on_the_results": {"notes": ["Another cut of this face gives 0.91 J/m²."]}, "run_times": {"this_property": ["The learned potential PET-OMat, first guess at the structure, which DFT may not use (13 atoms): 7 s on 4 vCPUs (AMD EPYC).", "The learned potential PET-OMat, screening and relaxations of candidate slabs, 3 runs (at most 128 atoms): from 50 s (1 face) to 7.8 min (15 faces) on 16 vCPUs (AMD EPYC), summing to 9.5 min.", "r²SCAN relaxation in a fixed cell, 9 runs (cell with vacuum): from 24 s (26 atoms, 9 k-points, 4 steps) to 2.1 min (78 atoms, 6 k-points, 6 steps) on 16 vCPUs (Intel Xeon), summing to 9.8 min.", "r²SCAN single point, 4 runs: from 12 s (13 atoms, 36 k-points) to 36 s (26 atoms, 4 k-points, cell with vacuum) on 4 vCPUs (Intel Xeon), summing to 1.9 min.", "r²SCAN single point, 12 runs: from 12 s (39 atoms, 9 k-points, cell with vacuum) to 1.7 min (39 atoms, 64 k-points, cell with vacuum) on 16 vCPUs (Intel Xeon), summing to 9.9 min.", "r²SCAN single point with band energies, 3 runs (cell with vacuum): from 35 s (39 atoms, 9 k-points, bands at 20 k-points) to 3.2 min (78 atoms, 9 k-points, bands at 14 k-points) on 16 vCPUs (Intel Xeon), summing to 6.6 min.", "r²SCAN single point with band energies, 2 runs (13 atoms, bands at 1 k-point): 8 s (3×3×3 k-mesh) and 14 s (4×4×4 k-mesh) on 4 vCPUs (Intel Xeon).", "HSE06 single point with band energies (13 atoms, 4×4×4 k-mesh, bands at 3 k-points): 53 s on 16 vCPUs (AMD EPYC).", "HSE06 single point, 4 runs (cell with vacuum): from 29 s (26 atoms, 4 k-points) to 5.2 min (52 atoms, 6 k-points) on 16 vCPUs (Intel Xeon), summing to 12 min.", "Together these used 13 vCPU-hours.", "These runs were for 4 cuts of its faces together."]}}